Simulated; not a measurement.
{"formula": "Sr4CaO5", "space_group": "I4/m", "property": "point defect", "of": {"defect": "N on O's site", "site": ["O", "2b", 0, 0, 0.5]}, "method": {"name": "HSE06 supercell at one k-point, with the atoms held where r²SCAN left them after a search in PBEsol, and corrected for its size, with a higher spin's energy counted from its closed shell's by a second code", "program": "VASP 6.6.1, with our DFT code for the band gap and the permittivities, our DFT code for the energy of a higher spin against its closed shell, and pydefect 0.10.1 for the correction", "known_error": "Only two deep acceptors' levels were checked, which were 0.06 and 0.13 eV deeper than measured. None of those checks against measurement had a state whose energy was counted from its closed shell's by a second code, as one is here."}, "notes": ["The remaining notes are on the crystal's structure and ground state.", "The gap in r²SCAN is typically 20 to 30% too narrow, by our tests."], "caution": "Some of these results are doubtful; see the notes after them.", "values": {"host_band_gap_eV": 4.89, "stable_charges": null, "transition_levels": [{"charges": "+3/+1", "above_valence_band_eV": null, "below_conduction_band_eV": null}, {"charges": "+1/0", "above_valence_band_eV": null, "below_conduction_band_eV": null}, {"charges": "0/-1", "above_valence_band_eV": 2.56, "below_conduction_band_eV": 2.32}]}, "structure": {"cell": {"a": 8.044, "c": 5.101}, "sites": [["Sr", "8h", 0.2021, 0.3995, 0], ["Ca", "2a", 0, 0, 0], ["O", "2b", 0, 0, 0.5], ["O", "8h", 0.0952, 0.7102, 0]], "relaxed_in": "r²SCAN", "starting_structure": "a calculated one from the Alexandria database"}, "ground_state": {"method": "r²SCAN", "program": "our DFT code", "energy_above_hull_meV_per_atom": 20, "magnetic_order": "none"}, "notes_on_the_results": {"notes": ["Charges from +3 to −1 were calculated, in a supercell of 50 atoms whose images lie 9.5 Å apart. There, at one mean-value k-point, away from Γ, VASP relaxed 22 defect structures with PBEsol, and then, with r²SCAN, the best at each charge that the defect held. A relaxation stops, often at its first step in the second functional, once it is predicted to gain under 4 meV more in the first or 8 meV in the second, and that gain is counted. One that runs out of steps may have up to 50 meV left. The size correction (after Kumagai and Oba) uses a static permittivity of 18 to 23 by axis. Of two sites it is on the one that is lowest at a charge of −1, by 0.05 eV in PBEsol. Its other charges were started only there, and on another site its levels may differ.", "VASP then ran HSE06 on five of the defect's structures and on the perfect cell, with the atoms held. Those are the states that were stable in r²SCAN or might become so, and the hybrid hasn't tested any other charge. The valence-band top is the perfect cell's highest level, moved by r²SCAN's step from its k-point to the true top, and the gap of 4.9 eV is HSE06's by our DFT code.", "A charge between +3 and +1 may be stable too. (0/−1) lies 2.56 eV above the valence-band top and 2.32 eV below the conduction-band bottom.", "At a charge of −1, it has 2 Ca at 2.45 Å and 4 Sr at 2.52 Å, where O had 4 Sr at 2.53 Å and 2 Ca at 2.55 Å. At a charge of 0, with one unpaired electron and 84% of the atoms' spin on one N, it has 4 Sr at 2.54 to 2.61 Å and 2 Ca at 2.60 Å, where O had 4 Sr at 2.53 Å and 2 Ca at 2.55 Å. At a charge of +1, with two unpaired electrons and 83% of the atoms' spin on one N, it has 4 Sr at 2.64 Å and 2 Ca at 2.67 Å, where O had 4 Sr at 2.53 Å and 2 Ca at 2.55 Å. At a charge of +3, with two unpaired electrons and 83% of the atoms' spin on one N and one O, it has 1 O at 1.29 Å, 1 Ca at 2.28 Å and 1 Sr at 2.40 Å, where O had 4 Sr at 2.53 Å and 2 Ca at 2.55 Å (of which 3 Sr are now 3.09 to 4.13 Å away and 1 Ca is now 4.37 Å away), and lies 1.8 Å off the site.", "Where a closed shell's last filled and first empty orbitals lay close in energy and were at least partly localised, our DFT code relaxed it in r²SCAN both without spin and as a triplet. For the charge of +3, where they lay 0.31 eV apart, the triplet was then relaxed in VASP too, and there it lies 0.80 eV lower than the closed shell, and so takes its place. Our DFT code then ran HSE06 on both spins, each held at its own structure in r²SCAN. The higher spin's energy is VASP's for the closed shell plus our DFT code's difference, and its atoms' spins are our DFT code's, by Hirshfeld's partition. In HSE06 the triplet at +3 is 0.91 eV lower than the closed shell, and takes its place. No state with opposed spins and no net moment was sought.", "At a charge of +3, HSE06 leaves a force of 1.0 eV/Å, net of any in the perfect cell, on an atom, so that state might gain up to some tenths of an eV by relaxing.", "No charge more positive than +3 was calculated, though it may reach one, so a level may be missing. Each charge's spin was chosen at a k-point that splits degenerate levels, and in PBEsol unless another came close there or a triplet was run as above, so a higher one may be the true one. Only the nearest neighbours are listed, so longer bonds may be left out.", "HSE06 often makes so wide a gap too narrow, by a few tenths of an eV or, in the widest, by over 2 eV, so levels may lie further from one edge or both than is given, and one just inside the true gap may be missed.", "With two or more holes, this defect may have a lower structure than the search found, since the atoms around it can then bond or move in more ways than were tried. So the values that this is likeliest to change aren't given, and the others are for the structures that were found."]}, "run_times": {"this_property": ["Our DFT code, r²SCAN single point (10 atoms, 48 k-points): 6 s on 4 vCPUs (AMD EPYC).", "Our DFT code, HSE06 single point with band energies (10 atoms, 45 k-points, bands at 2 k-points): 27 s on 16 vCPUs (AMD EPYC).", "Our DFT code, r²SCAN single point with band energies (10 atoms, 6×6×6 k-mesh, bands at 4 k-points): 10 s on 4 vCPUs (AMD EPYC).", "Our DFT code, r²SCAN DFPT Γ-point phonons, permittivity and Born charges with their ground state (10 atoms, 48 k-points, further k-points of its own for the field's response): 15 s on 16 vCPUs (AMD EPYC).", "pydefect, finite-size charge corrections, 30 runs: 2 to 4 s each on 4 vCPUs, summing to 84 s.", "Our DFT code, r²SCAN relaxation of a supercell's atoms, to compare its spins, 2 runs (50 atoms, 1 k-point): 42 s (2 steps) and 4.4 min (spin-polarised, 3 steps) on 4 vCPUs (Intel Xeon).", "Our DFT code, HSE06 single point of a supercell, to compare its spins, 2 runs (50 atoms, 1 k-point): 1.9 min and 2.5 min (spin-polarised) on 4 vCPUs (Intel Xeon).", "Its runs, timed or not, include those on the perfect crystal, and the semilocal search for the defect's structures."]}}